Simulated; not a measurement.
{"formula": "AgCuAl2Te4", "space_group": "I-42m", "property": "point defect", "of": {"defect": "Cu vacancy"}, "method": {"name": "r²SCAN+rVV10 supercell at one k-point, searched from several starting structures in PBEsol, corrected for its size, and set against HSE06's band edges", "program": "VASP 6.6.1, with our DFT code for the band edges and the permittivity, and pydefect 0.10.1 for the correction"}, "notes": ["Charges from +1 to −1 were calculated, in a supercell of 48 atoms whose images lie 11.4 Å apart. There, at one mean-value k-point, away from Γ, VASP relaxed six defect structures with PBEsol, and then, with r²SCAN+rVV10, the best at each charge that the defect held. A relaxation stops, often at its first step in the second functional, once it is predicted to gain under 4 meV more in the first or 8 meV in the second, and that gain is counted. One that runs out of steps may have up to 50 meV left. The size correction (after Kumagai and Oba) uses a static permittivity of 9.5 to 10.0 by axis.", "The remaining notes are on the crystal's structure and ground state.", "r²SCAN+rVV10 puts Cu's and Ag's filled d levels too high, so such a compound's gap is typically 0.6 to 1.1 eV too narrow, and can close.", "With spin–orbit coupling a gap in r²SCAN+rVV10 is usually too narrow, so it needn't be nearer the real one than the gap without."], "values": {"host_band_gap_eV": 1.49, "stable_charges": [0, -1], "transition_levels": [{"charges": "0/-1", "above_valence_band_eV": 0.07, "below_conduction_band_eV": 1.42, "kind": "shallow acceptor"}], "formation_energy_with_fermi_level_at_valence_band_top_eV": {"0": 0.36, "-1": 0.43}, "formation_energy_with_fermi_level_in_mid_gap_eV": -0.32, "growth_for_these_energies": {"favours_the_defect": "most", "chemical_potentials_from_elements_at_0_K_eV": {"Cu": -0.26}, "in_equilibrium_with": ["the phases into which the crystal would decompose, in its place", "solid CuAlTe₂ from the Materials Project", "solid Al₂Te₅ from the Materials Project", "solid CuAl₅Te₈ (structure by analogy)"]}, "opposite_growth": {"chemical_potentials_from_elements_at_0_K_eV": {"Cu": 0.0}, "in_equilibrium_with": ["the phases into which the crystal would decompose, in its place", "elemental Cu"], "adds_to_formation_energy_eV": 0.26}}, "structure": {"cell": {"a": 6.072, "c": 12.382}, "sites": [["Ag", "2a", 0, 0, 0], ["Cu", "2b", 0, 0, 0.5], ["Al", "4d", 0, 0.5, 0.25], ["Te", "8i", 0.2368, 0.2368, 0.3747]], "relaxed_in": "r²SCAN+rVV10", "starting_structure": "a calculated one from the Alexandria database"}, "ground_state": {"method": "r²SCAN+rVV10", "program": "our DFT code", "energy_above_hull_meV_per_atom": 22, "magnetic_order": "none"}, "notes_on_the_results": {"notes": ["Aligned by the mean electrostatic potential, HSE06's valence-band top lies 0.41 eV below r²SCAN+rVV10's, and its conduction-band bottom 0.06 eV above r²SCAN+rVV10's, whose gap is 1.02 eV with the supercell's settings. These values leave out spin–orbit coupling, which narrows the ground state's gap by 0.17 eV. Unless it is said below, a deep level stays put while those edges move, so its depth changes by that edge's shift.", "The level (0/−1) is shallow: no deeper state of its hole was found by a search that began in PBEsol, and a hydrogen-like model with a calculated band mass of 0.5 free-electron masses binds it by roughly 0.069 eV.", "At a charge of −1, its 4 nearest Te (at first 2.56 Å away) move about 0.1 Å inwards.", "These energies put the crystal 22 meV per atom above its competing phases of other formulas, which is within the functional's error, so it is taken as level with them, which narrows the chemical potentials' range or fixes them.", "With the Fermi level less than 1.06 eV below the conduction-band bottom its energy is below zero, so it would form until it had pushed the Fermi level back."], "on_the_method": {"known_error": "This sort of defect wasn't checked systematically, but donors' levels deeper than 0.1 eV were 0.4 eV from measured ones on average, and anion vacancies' 0.6 eV; formation energies were 0.5 eV off for Schottky and Frenkel pairs, nearly all in halides, and a like calculation of neutral oxygen vacancies was 0.8 eV off."}}, "run_times": {"this_property": ["Our DFT code, r²SCAN single point, 2 runs (8 atoms): 7 s (36 k-points) and 14 s (200 k-points) on 4 vCPUs (AMD EPYC).", "Our DFT code, r²SCAN single point with band energies, 2 runs (8 atoms, 36 k-points): 10 s (bands at 14 k-points) and 15 s (bands at 49 k-points) on 4 vCPUs (AMD EPYC).", "Our DFT code, HSE06 single point with band energies (8 atoms, 75 k-points, bands at 3 k-points): 83 s on 16 vCPUs (AMD EPYC).", "Our DFT code, r²SCAN single point with band energies (8 atoms, 75 k-points, bands at 4 k-points): 8 s on 4 vCPUs (AMD EPYC).", "Our DFT code, r²SCAN DFPT Γ-point phonons, permittivity and Born charges with their ground state (8 atoms, 5×5×5 k-mesh, 9×9×9 k-mesh for the density and further k-points of its own for the field's response): 2.0 min on 16 vCPUs (AMD EPYC).", "pydefect, finite-size charge corrections, 5 runs: 2 to 3 s each on 4 vCPUs (AMD EPYC), summing to 11 s.", "Its runs, timed or not, include those on the perfect crystal, and any on an element, but not those behind its hull of competing phases."]}}